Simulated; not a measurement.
{"formula": "NiSbO4", "space_group": "I4_1md", "property": "Bader charges", "method": {"name": "r²SCAN+U (U = 2.4 eV on Ni), with Bader's analysis of the density", "program": "our DFT code", "known_error": "In our tests on over 100 crystals, our DFT code's and VASP's mean charges of an element differed by 0.01 e in the median, and by about 0.3 e at most, in perchlorates, where our DFT code's match a calculation with all the electrons."}, "notes": ["Sites are numbered by element in the order of the structure's list, and are given only where an element's atoms differ by 0.05 e or more.", "A Bader charge is not an oxidation state: in a salt it's usually smaller, and in an alloy it also counts how the atoms share the space.", "Our own script averages the atoms' charges, and gives any maximum of the density on a bond between two like atoms of a non-metal or metalloid to those atoms.", "Electrons between the atoms, as in an electride, count as an atom's unless the density has a maximum there.", "The values leave out spin–orbit coupling.", "The remaining notes are on the crystal's structure and ground state.", "r²SCAN+U can choose the wrong magnetic order, or give one to a crystal that really has none."], "caution": "The crystal's structure or ground state is in some doubt; see the notes after the results.", "values": {"mean_charges_e": {"Ni": 1.51, "Sb": 3.1, "O": -1.15}, "charges_of_unlike_sites_e": {"O1": -1.23, "O2": -1.08}, "mean_basin_volumes_Å3": {"Ni": 7.7, "Sb": 8.9, "O": 11.8}}, "structure": {"cell": {"a": 6.504, "c": 6.024}, "sites": [["Ni", "4a", 0, 0, 0], ["Sb", "4a", 0, 0, 0.4928], ["O", "8b", 0, 0.1923, 0.7471], ["O", "8b", 0, 0.1922, 0.2408]], "relaxed_in": "r²SCAN+U (U = 2.4 eV on Ni)", "starting_structure": "a calculated one, made by putting other elements into a structure from the Materials Project or the Crystallography Open Database and relaxing it with the learned potential PET-OMat"}, "ground_state": {"method": "r²SCAN+U", "program": "our DFT code", "energy_above_hull_meV_per_atom": 67, "magnetic_order": "ferromagnetic"}, "notes_on_the_results": {"notes": ["The remaining notes are on the crystal's structure and ground state.", "The crystal comes out as a metal with its U, which suits insulators: a U favours moments, and an order of charges or orbitals that would open a gap can be missed."]}, "run_times": {"this_property": ["Our DFT code, r²SCAN+U single point with Bader charges (12 atoms, 720 k-points, spin-polarised): 36 s on 16 vCPUs (AMD EPYC)."]}}